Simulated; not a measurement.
{"formula": "Cu15Au4Ge", "space_group": "P4/mmm", "property": "optical response and colour of a metal", "method": {"name": "r²SCAN", "program": "dft", "known_error": "In our tests on 21 metals, its reflectance near 633 nm missed the measured one by 4 percentage points in the median, but by 19 to 28 in copper, TiN and AuAl₂, and in an earlier test by 38 in VN."}, "notes": ["The spectrum is that of independent particles, without local fields or spin–orbit coupling. The free electrons' damping isn't calculated, but taken as 0.1 eV. The transitions between bands are smeared by 0.1 eV, and their lifetimes, which would smooth peaks and dips, are left out.", "A reflectance is a flat surface's at normal incidence, and the colour is that of its mirror reflection in daylight. They and ε are means over polarisations. The film is free-standing and has that mean ε, and the sunlight is AM1.5G. The sphere is far smaller than the wavelength, and a value for a range is a mean over photon energy.", "r²SCAN puts the filled d bands of Cu and Au too high, so any transitions from them begin too low, in a true metal by some tenths of an eV.", "The lowest plasmon is taken as the first energy at which ε₁ rises through zero with an ε₂ under 2, or under 5 if that zero is sharp."], "structure": {"cell": {"a": 3.725, "c": 18.594}, "sites": [["Cu", "1a", 0, 0, 0], ["Cu", "2e", 0, 0.5, 0.5], ["Cu", "2g", 0, 0, 0.1956], ["Cu", "2g", 0, 0, 0.3989], ["Cu", "4i", 0, 0.5, 0.0953], ["Cu", "4i", 0, 0.5, 0.2983], ["Au", "2h", 0.5, 0.5, 0.1984], ["Au", "2h", 0.5, 0.5, 0.3993], ["Ge", "1c", 0.5, 0.5, 0]], "relaxed_in": "r²SCAN", "starting_structure": "a calculated one from the Alexandria database"}, "values": {"unscreened_plasma_energy_of_free_electrons_eV": 7.15, "least_unscreened_plasma_energy_over_polarisations_eV": 6.64, "polarisation_of_plasmon_and_onset": "across c", "lowest_plasmon_eV": null, "interband_onset_eV": null, "reflectance_percent": {"450 nm": 56, "550 nm": 64, "633 nm": 72, "650 nm": 74}, "permittivity_at_633_nm": {"ε1": -12, "ε2": 10}, "interband_ε2": {"0.5 eV": 108, "0.75 eV": 37, "1 eV": 16, "1.25 eV": 9.5, "1.5 eV": 7.2, "2 eV": 9.2, "3 eV": 7.7, "5 eV": 5.5}, "plasmonic_quality_−ε1/ε2_at_633_nm": 1.2, "colour_CIELAB": {"L*": 85, "a*": 1, "b*": 8, "C*": 8}, "sunlight_absorbed_by_an_opaque_piece_percent": 22, "daylight_through_a_10_nm_film_percent": 36, "width_of_hyperbolic_range_eV": 0.0, "absorption_of_a_small_sphere_in_water_um2_per_um3": {"400 to 700 nm": 25, "700 to 1350 nm": 2.1}, "mean_interband_ε2_from_800_to_2500_nm": 27}, "ground_state": {"method": "r²SCAN", "program": "dft", "energy_above_hull_meV_per_atom": 10, "magnetic_order": "none"}, "notes_on_the_results": {"notes": ["The free electrons' plasma energy is 7.15 eV (7.4 across c and 6.6 along c). The plasmon is given for light polarised across c, where the crystal conducts best. That polarisation's ε₁ first rises through zero at 9.56 eV, but with an ε₂ of 2.3 that is too damped to count as a plasmon. With such a loss a zero counts only if its width is under a fifth of its energy, and this one's width is 5.99 eV. That polarisation has no plasmon up to 22 eV.", "Up to 8 eV, the mean ε₂ of the transitions between bands has a local peak of 9.6 at 2.3 eV. For light polarised across c, the ε₂ of the transitions between bands is already over 1 at 0.3 eV, the lowest energy that is looked at, so no onset is given.", "At 633 nm, depending on the polarisation, it reflects 71% across c and 75% along c, a contrast of 4 points.", "The absorption of a small sphere of it in water has no strong, clear peak between 0.5 and 5 eV, but rises to 83 μm² per μm³ by 5 eV. The sphere's plasmon needs ε₁ near −3.5 and a small ε₂."]}, "run_times": {"this_property": ["r²SCAN single point with independent-particle optics (20 atoms, 256 k-points, 128-point k-mesh for the optics, 276 bands, k·p interpolation between the k-points): 6.1 min on 4 vCPUs (Intel Xeon)."]}}